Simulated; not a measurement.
{"formula": "SrCa7Mn7CrO21", "space_group": "P1", "property": "relaxed structure and formation energy", "method": {"name": "r²SCAN+U (U = 1.7 eV on Mn and 1 eV on Cr)", "program": "dft", "known_error": "On oxides and halides with a U in our tests, it missed measured formation enthalpies by 0.03 eV per atom and volumes by 1% on average. Its competing phases and elements may have used any of our builds. Put on one zero, their energies agreed within 0.13 meV per atom in nine of ten, but about one magnetic run in fifty ended in another state."}, "notes": ["The hull is built from a list of measured and predicted phases of these elements, in the same method. Most of those were relaxed by a learned potential and then loosely by DFT, which in a few left the potential's cell as it was.", "The energies of the metals with a U, and of O₂, F₂ and Cl₂, each have a shift that is fitted to measured formation enthalpies.", "The states at the Fermi level are averaged over about 0.1 eV.", "A label such as Ca1 counts that element's sites, in the structure's order.", "The formation energy is relative to fcc Sr (ferromagnetic in r²SCAN, unlike the real metal; the moments lower that metal by about 8 meV per Sr atom), fcc Ca, Mn's fitted energy, Cr's fitted energy and O₂'s fitted energy.", "r²SCAN+U can choose the wrong magnetic order, or give one to a crystal that really has none."], "caution": "Some of these results are doubtful; see the notes after them.", "structure": {"cell": {"a": 7.587, "b": 7.655, "c": 7.639, "alpha": 89.56, "beta": 90.01, "gamma": 89.78}, "sites": [["Sr", "1a", 0.0085, -0.0154, -0.001], ["Ca", "1a", 0.0065, 0.5067, 0.9534], ["Ca", "1a", 0.0094, 0.9633, 0.4962], ["Ca", "1a", 0.031, 0.5034, 0.5022], ["Ca", "1a", 0.4997, -0.0131, 0.0078], ["Ca", "1a", 0.4926, 0.9959, 0.5182], ["Ca", "1a", 0.4889, 0.5149, 0.9562], ["Ca", "1a", 0.497, 0.5422, 0.4899], ["Mn", "1a", 0.2543, 0.7376, 0.2403], ["Mn", "1a", 0.2515, 0.2296, 0.2513], ["Mn", "1a", 0.2514, 0.2486, 0.7423], ["Mn", "1a", 0.2541, 0.7432, 0.7399], ["Mn", "1a", 0.7474, 0.2565, 0.7496], ["Mn", "1a", 0.7487, 0.76, 0.7379], ["Mn", "1a", 0.754, 0.7254, 0.246], ["Cr", "1a", 0.7552, 0.2706, 0.2359], ["O", "1a", 0.0028, 0.7476, 0.2758], ["O", "1a", -0.0021, 0.2908, 0.7307], ["O", "1a", 0.0021, 0.7274, 0.7114], ["O", "1a", 0.2243, 0.7168, 0.9881], ["O", "1a", 0.244, 0.1806, 0.5027], ["O", "1a", 0.2515, 0.4787, 0.2886], ["O", "1a", 0.2658, 0.9831, 0.2012], ["O", "1a", 0.2407, 0.2664, 0.998], ["O", "1a", 0.2803, 0.7814, 0.4931], ["O", "1a", 0.2925, 0.4968, 0.709], ["O", "1a", 0.498, 0.7978, 0.7744], ["O", "1a", 0.4979, 0.1964, 0.7568], ["O", "1a", 0.5054, 0.7141, 0.2057], ["O", "1a", 0.5618, 0.1553, 0.2704], ["O", "1a", 0.7054, 0.507, 0.7198], ["O", "1a", 0.7175, 0.7931, 0.4858], ["O", "1a", 0.7534, 0.3211, 0.0124], ["O", "1a", 0.7638, 0.4686, 0.345], ["O", "1a", 0.781, 0.744, 0.9948], ["O", "1a", 0.7945, 0.0116, 0.7415], ["O", "1a", 0.9483, 0.1541, 0.2734]], "relaxed_in": "r²SCAN+U (U = 1.7 eV on Mn and 1 eV on Cr)", "before_relaxation": {"source": "a calculated one from the Materials Project", "space_group": "P1", "cell": {"a": 7.757, "b": 7.775, "c": 7.791, "alpha": 89.38, "beta": 89.96, "gamma": 89.83}, "sites": [["Sr", "1a", 0, 0, 0], ["Ca", "1a", 0.0008, 0.5215, 0.9621], ["Ca", "1a", 0.0109, 0.9563, 0.4884], ["Ca", "1a", 0.0169, 0.5054, 0.4976], ["Ca", "1a", 0.487, 0.0171, 0.0084], ["Ca", "1a", 0.4912, 0.9905, 0.5194], ["Ca", "1a", 0.5012, 0.5356, 0.9602], ["Ca", "1a", 0.5026, 0.5404, 0.4844], ["Mn", "1a", 0.2531, 0.7381, 0.2403], ["Mn", "1a", 0.2555, 0.2296, 0.2605], ["Mn", "1a", 0.2562, 0.2592, 0.7424], ["Mn", "1a", 0.2571, 0.7377, 0.74], ["Mn", "1a", 0.7503, 0.2572, 0.7466], ["Mn", "1a", 0.7514, 0.7645, 0.7353], ["Mn", "1a", 0.7519, 0.7323, 0.2425], ["Cr", "1a", 0.7427, 0.2619, 0.2384], ["O", "1a", 0.0009, 0.7397, 0.2737], ["O", "1a", 0.0033, 0.3083, 0.751], ["O", "1a", 0.0115, 0.7221, 0.7101], ["O", "1a", 0.2235, 0.7153, 0.9862], ["O", "1a", 0.2291, 0.1733, 0.5139], ["O", "1a", 0.2515, 0.478, 0.296], ["O", "1a", 0.2514, 0.9839, 0.2045], ["O", "1a", 0.2622, 0.2506, 0.9963], ["O", "1a", 0.2817, 0.7788, 0.4959], ["O", "1a", 0.3081, 0.4999, 0.7134], ["O", "1a", 0.4911, 0.8095, 0.7804], ["O", "1a", 0.4999, 0.1942, 0.7362], ["O", "1a", 0.5042, 0.7283, 0.2041], ["O", "1a", 0.5388, 0.1685, 0.2904], ["O", "1a", 0.7054, 0.506, 0.721], ["O", "1a", 0.7164, 0.7897, 0.4841], ["O", "1a", 0.7274, 0.2637, 0.0088], ["O", "1a", 0.7581, 0.4732, 0.3223], ["O", "1a", 0.7832, 0.7408, 0.9914], ["O", "1a", 0.8093, 0.016, 0.7239], ["O", "1a", 0.9406, 0.1535, 0.2799]]}}, "values": {"formation_energy_eV_per_atom": -2.56, "energy_above_hull_meV_per_atom": 92, "band_gap_eV": 0.0, "states_at_fermi_level_per_eV_per_atom": 0.11, "unenhanced_sommerfeld_coefficient_mJ_per_K2_per_mol_of_atoms": 0.25, "density_g_per_cm3": 4.27, "volume_Å3_per_atom": 11.99, "magnetic_order": "ferrimagnetic", "kind_of_order_is_decided_in_this_method": false, "net_moment_μB_per_formula_unit": 21.0, "dimensions_of_bonding": 3, "is_polar": true, "nearest_neighbours_Å": {"Cr–O": 1.73, "Mn–O": 1.9, "Ca–O": 2.28, "Sr–O": 2.49}, "neighbours": {"Sr": "10 O at 2.49 to 3.22 Å and 6 Mn at 3.22 to 3.36 Å", "Ca1": "10 O at 2.33 to 3.17 Å and 4 Mn at 3.07 to 3.20 Å [1 more O at 3.52 Å]", "Ca2": "7 O at 2.28 to 2.57 Å [1 more O at 2.98 Å]", "Ca3": "9 O (6 at 2.34 to 2.55 and 3 at 2.85 to 2.98 Å) [2 more O at 3.25 to 3.27 Å]", "Ca4": "10 O at 2.30 to 3.21 Å and 7 Mn at 3.20 to 3.41 Å", "Ca5": "7 O (6 at 2.31 to 2.47 and 1 at 2.86 Å) [1 more O at 2.97 Å]", "Ca6": "10 O at 2.41 to 3.13 Å and 1 Mn at 2.98 Å [2 more O at 3.64 to 3.68 Å]", "Ca7": "8 O (7 at 2.31 to 2.55 and 1 at 2.94 Å) [2 more O at 3.33 to 3.38 Å]", "Mn1 and Mn6": "6 O at 1.90 to 2.01 Å [MnO₆ octahedron, angles 85 to 95°]", "Mn2": "6 O (4 at 1.93 to 1.95 and 2 at 2.38 to 2.42 Å) [MnO₆ octahedron, uneven bonds, angles 74 to 103°]", "Mn3 and Mn4": "5 O at 1.91 to 1.96 Å [MnO₅ square pyramid]", "Mn5 and Mn7": "5 O at 1.91 to 2.10 Å [distorted MnO₅ square pyramid]", "Cr": "4 O (2 at 1.73, 1 at 1.74 and 1 at 1.75 Å) [CrO₄ tetrahedron, angles 105 to 115°]", "O1 and O4": "2 Mn at 1.91 to 1.95 Å (163° apart), 3 Ca (2 at 2.33 to 2.55 and 1 at 2.95 to 3.09 Å) and 1 Sr at 2.62 to 2.78 Å", "O2": "2 Mn at 1.92 and 1.95 Å (161° apart), 2 Ca at 2.38 and 2.39 Å and 1 Sr at 3.10 Å", "O3": "2 Mn at 1.93 and 1.95 Å (163° apart), 3 Ca (1 at 2.36, 1 at 2.43 and 1 at 2.49 Å) and 1 Sr at 2.96 Å", "O5 and O12": "2 Mn at 1.91 to 1.95 Å (153 to 154° apart) and 3 Ca (2 at 2.36 to 2.49 and 1 at 2.89 to 2.95 Å)", "O6 and O15": "2 Mn at 1.93 to 2.01 Å (158 to 161° apart) and 4 Ca (2 at 2.34 to 2.47 and 2 at 2.90 to 3.17 Å)", "O7": "2 Mn at 1.90 and 1.93 Å (159° apart), 1 Ca at 2.31 Å and 1 Sr at 2.49 Å", "O8": "2 Mn at 1.95 and 1.96 Å (167° apart), 3 Ca (1 at 2.57, 1 at 2.70 and 1 at 2.90 Å) and 1 Sr at 2.79 Å", "O9, O10 and O11": "2 Mn at 1.92 to 1.97 Å (153 to 158° apart) and 4 Ca (3 at 2.30 to 2.56 and 1 at 2.85 to 2.94 Å)", "O13 and O16": "2 Mn at 1.91 to 1.95 Å (152 to 161° apart) and 3 Ca at 2.32 to 2.57 Å", "O14": "1 Cr at 1.73 Å, 2 Ca at 2.31 and 2.44 Å and 1 Mn at 2.42 Å", "O17": "1 Cr at 1.75 Å, 1 Mn at 2.07 Å (Cr–O–Mn 153°), 3 Ca (1 at 2.43, 1 at 2.53 and 1 at 3.21 Å) and 1 Sr at 3.22 Å", "O18": "1 Cr at 1.74 Å, 1 Mn at 2.10 Å (Cr–O–Mn 130°) and 2 Ca at 2.37 and 2.38 Å", "O19 and O20": "2 Mn at 1.91 to 1.98 Å (159 to 167° apart), 3 Ca (1 at 2.51 and 2 at 2.83 to 3.03 Å) and 1 Sr at 2.53 to 2.56 Å", "O21": "1 Cr at 1.73 Å, 1 Ca at 2.28 Å, 1 Mn at 2.38 Å and 1 Sr at 2.51 Å"}, "shortest_distances_of_other_pairs_Å": {"Ca–Cr": 3.4, "Sr–Cr": 3.43, "Ca–Ca": 3.45, "Mn–Cr": 3.48, "Sr–Ca": 3.68, "Mn–Mn": 3.76}, "lowest_mixture_of_other_formulas": [{"formula": "CaMn2O4", "space_group": "Pbcm", "share_of_atoms": 0.473, "formation_energy_eV_per_atom": -2.469}, {"formula": "Ca2MnO4", "space_group": "I4_1/acd", "share_of_atoms": 0.27, "formation_energy_eV_per_atom": -2.784, "structure_is_from": "the Materials Project"}, {"formula": "Sr7Mn4O15", "space_group": "P2_1/c", "share_of_atoms": 0.1, "formation_energy_eV_per_atom": -2.709, "structure_is_from": "the Materials Project"}, {"formula": "CaCr2O4", "space_group": "Pnma", "share_of_atoms": 0.095, "formation_energy_eV_per_atom": -2.708, "structure_is_from": "the Materials Project"}, {"formula": "CaO", "space_group": "Fm-3m", "share_of_atoms": 0.062, "formation_energy_eV_per_atom": -3.293, "structure_is_from": "the Materials Project"}], "energy_above_that_mixture_meV_per_atom": 92}, "notes_on_the_results": {"notes": ["DFT reaches this structure both by itself and after a learned potential has taken the relaxation's first steps. No distortion of lower symmetry was looked for, except any that an order of spins or orbitals brings, so the crystal may be unstable against one.", "The crystal's relaxation moved far from the starting structure.", "Through its 10 O, Sr shares faces with 4 Ca and 4 Mn, edges with 2 Ca, 3 Mn and 1 Cr, and corners with 8 Ca. Through its 7 to 10 O, each Ca shares faces with 0 to 2 Sr, 1 to 5 Ca and 1 to 5 Mn, edges with 0 to 2 Sr, 0 to 2 Ca, 0 to 4 Mn and 0 to 1 Cr, and corners with 0 to 4 Sr, 5 to 9 Ca, 0 to 3 Mn and 0 to 1 Cr. Through its 5 to 6 O, each Mn shares faces with 0 to 1 Sr and 1 to 6 Ca, edges with 0 to 1 Sr and 1 to 5 Ca, and corners with 0 to 2 Ca, 4 to 6 Mn (Mn–O–Mn 152 to 167°) and 0 to 2 Cr. Through its 4 O, Cr shares edges with 1 Sr and 1 Ca, and corners with 6 Ca and 4 Mn.", "No other structure of this formula was found to lie lower.", "The magnetic order is undecided, since the lowest states are too close to rank with confidence.", "Occupations of the d shells' natural orbitals, out of 1 for each spin, with U = 1 eV on Cr and 1.7 eV on Mn: Mn1, majority 1.00, 0.99 × 2, 0.63, 0.58 and minority 0.25, 0.24, 0.11, 0.10 × 2; Mn2, majority 1.00 × 2, 0.99, 0.96, 0.52 and minority 0.24, 0.10 × 2, 0.08 × 2; Mn3, majority 0.99 × 3, 0.93, 0.43 and minority 0.26, 0.20, 0.11 × 2, 0.10; Mn4, majority 1.00, 0.99 × 2, 0.91, 0.55 and minority 0.23, 0.20, 0.10 × 3. Other sites are left out.", "The electrons with a U may settle in several states, and this is the lowest that a search found in this cell.", "The crystal comes out as a metal with its U, which suits insulators: a U favours moments, and an order of charges or orbitals that would open a gap can be missed."]}, "run_times": {"relaxation_and_ground_state": ["The learned potential PET-OMat, first guess at the structure, which DFT may not use (37 atoms): 16 s on 4 vCPUs (Intel Xeon).", "r²SCAN+U single point, 89 runs (spin-polarised): from 21 s (37 atoms, 16 k-points, light settings) to 12 min (74 atoms, 100 k-points) on 16 vCPUs, summing to 3.4 h.", "r²SCAN+U search for the lowest filling of the orbitals, 2 runs (37 atoms, 8 k-points, spin-polarised, light settings): 2.1 to 21 min each on 4 vCPUs (Intel Xeon).", "r²SCAN+U search for the lowest filling of the orbitals (37 atoms, 8 k-points, spin-polarised, light settings): 4.0 min on 16 vCPUs (Intel Xeon).", "r²SCAN+U relaxation, 11 runs (spin-polarised): from 2.2 min (37 atoms, 36 k-points, 7 steps) to 25 min (37 atoms, 200 k-points, 6 steps) on 16 vCPUs, summing to 1.8 h.", "r²SCAN+U single point with band energies, 2 runs (37 atoms, 200 k-points, spin-polarised): 6.2 min (bands at 21 k-points) and 13 min (bands at 220 k-points) on 16 vCPUs (Intel Xeon).", "Together these used 91 vCPU-hours."]}}